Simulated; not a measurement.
{"formula": "Ag2CdSiS4", "space_group": "I-42m", "property": "quasiparticle band gap", "method": {"name": "G₀W₀ from r²SCAN with the DFT code's correction for the incomplete basis, without phonons or spin–orbit coupling, but for the values that name the coupling", "program": "The DFT code, with the basis correction from", "known_error": "In our tests on 29 compounds of Ag, G₀W₀ from r²SCAN with the basis correction and the self-energy's diagonal alone missed 16 measured band gaps by 0.2 eV on average (by 7% in the median) and by 0.4 at worst, and was too wide in 4 and too narrow in 12. It lay from 0.27 eV below to 0.70 eV above the 13 measured optical gaps, which excitons can lower, and differed from them by 9% in the median. Spin–orbit coupling was included in those tests."}, "notes": ["For the gap with spin–orbit coupling, each band edge is moved as the coupling moves it in r²SCAN.", "Excitons absorb light below this gap: by some tens of meV in a covalent semiconductor, by up to several tenths of an eV in an oxide, and by 1 to 4 eV where molecular ions or separate groups, such as NO₂⁻ or VO₄³⁻, hold them.", "Coordinates of k are in the reciprocal axes of the conventional cell."], "caution": "The crystal's structure or ground state is in some doubt; see the notes after the results.", "structure": {"cell": {"a": 5.548, "c": 11.576}, "sites": [["Ag", "4d", 0, 0.5, 0.25], ["Cd", "2a", 0, 0, 0], ["Si", "2b", 0, 0, 0.5], ["S", "8i", 0.2173, 0.2173, 0.3884]], "relaxed_in": "r²SCAN", "starting_structure": "a calculated one, made by putting other elements into a structure from the Materials Project or the Crystallography Open Database and relaxing it with the learned potential PET-OMat"}, "values": {"band_gap_eV": 2.39, "gap_type": "indirect", "valence_top_at": "zone-boundary point k = (0.5, 0.5, 0)", "conduction_bottom_at": "Γ", "least_direct_gap_eV": 2.54, "least_direct_gap_at": "Γ", "numerical_error_eV": 0.25, "quasiparticle_weight_at_valence_top": 0.77, "quasiparticle_weight_at_conduction_bottom": 0.81, "gap_between_the_same_states_in_r²SCAN_eV": 1.41, "gap_between_the_same_states_with_bare_exchange_eV": 8.5, "band_gap_with_spin_orbit_eV": 2.38, "least_direct_gap_with_spin_orbit_eV": 2.52}, "measured": ["Measured on Ag2CdSiS4 (Pmn21): band gap 2.56 eV (powder, diffuse reflectance)."], "ground_state": {"method": "r²SCAN", "program": "dft", "energy_above_hull_meV_per_atom": 14, "band_gap_eV": 1.41, "magnetic_order": "none"}, "notes_on_the_results": {"notes": ["On 72 k-points, with the screening and the empty bands cut off at 100 eV, G₀W₀'s gap is an unconverged 2.05 eV between the final edge states. Extrapolating the mesh, from 32 and 72 points, changes that by +0.01 eV. The DFT code's own correction for the incomplete basis, taken from two further runs on that finer mesh, one without it and one with it and with the program's own choice of bands and screening cutoff, changes it by +0.33 eV. The numerical error is about ±0.25 eV, mostly from the basis. The basis's share of that error isn't measured for this crystal, but is taken as 40% of the correction, and at least 0.25 eV.", "The compact d levels of Ag converge very slowly with the basis in GW, so where they form a band edge, the gap rests on the DFT code's correction for that basis, and may be off by a few tenths of an eV.", "Spin–orbit coupling changes r²SCAN's gap by under 0.02 eV.", "As is usual, this G₀W₀ takes only the self-energy's diagonal, and linearises the quasiparticle equation. The weights Z are from the runs without the basis correction.", "The DFT code gives the quasiparticle levels and their correction for the basis, and our own scripts extrapolate them in k-points and interpolate them onto a denser mesh of k-points.", "The remaining notes are on the crystal's structure and ground state.", "The crystal lies 14 meV per atom above another structure of this formula, one built by analogy with a form of Li₂CdSiS₄, in space group Pmn2_1."]}, "run_times": {"this_property": ["G₀W₀@r²SCAN quasiparticle energies with their ground state (8 atoms, 32 k-points, 448 bands, 100 eV screening cutoff): 29 s on 4 vCPUs (AMD EPYC).", "G₀W₀@r²SCAN quasiparticle energies with their ground state (8 atoms, 72 k-points, 448 bands, 100 eV screening cutoff): 20 s on 16 vCPUs (AMD EPYC).", "r²SCAN single point with band energies, 2 runs (8 atoms, 75 k-points): 6 s (bands at 1 k-point) and 8 s (bands at 15 k-points) on 4 vCPUs (AMD EPYC).", "G₀W₀@r²SCAN quasiparticle energies without the basis correction, with their ground state (8 atoms, 72 k-points, 448 bands, 100 eV screening cutoff): 2.8 min on 4 vCPUs (Intel Xeon).", "G₀W₀@r²SCAN quasiparticle energies with the basis correction, with their ground state (8 atoms, 72 k-points, 273 bands, 100 eV screening cutoff): 2.3 min on 4 vCPUs (Intel Xeon).", "r²SCAN+SOC single point with band energies (8 atoms, 75 k-points, with a search for the band edges over many further k-points): 13 s on 16 vCPUs (AMD EPYC).", "Together these used 32 vCPU-minutes."]}}